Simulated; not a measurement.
{"formula": "YIn2Ga", "space_group": "P4/mmm", "property": "electric field gradients and quadrupole couplings", "method": {"name": "r²SCAN", "program": "dft", "known_error": "In our tests on 74 crystals, 83 quadrupole couplings of various elements lay typically 10% from the measured ones, and within 25% four times in five, though small ones can be far off."}, "notes": ["The gradients are for atoms at rest. Vzz is the tensor's principal value of largest size. A coupling is the size of eQVzz/h, for the isotope's tabulated quadrupole moment Q (Stone, IAEA, INDC(NDS)-0833, 2021).", "Spin–orbit coupling is left out, which can move the gradients at and beside In. In our tests it moved some heavy elements' by next to nothing, and Bi's in Bi₂Se₃ by over half."], "caution": "Some of these results are doubtful; see the notes after them.", "values": {"sites": {"Y": {"Vzz_1e21_V_per_m2": 1.61, "asymmetry": 0.0}, "In": {"Vzz_1e21_V_per_m2": 10.7, "asymmetry": 0.28, "isotope": "115In", "quadrupole_coupling_size_MHz": 200, "highest_NQR_line_MHz": 33.2}, "Ga": {"Vzz_1e21_V_per_m2": 7.92, "asymmetry": 0.0, "Vzz_axis": "along c", "isotope": "69Ga", "quadrupole_coupling_size_MHz": 32.8, "highest_NQR_line_MHz": 16.4}}}, "structure": {"cell": {"a": 4.429, "c": 4.652}, "sites": [["Y", "1a", 0, 0, 0], ["In", "2e", 0, 0.5, 0.5], ["Ga", "1c", 0.5, 0.5, 0]], "relaxed_in": "r²SCAN", "starting_structure": "a calculated one from the Alexandria database"}, "ground_state": {"method": "r²SCAN", "program": "dft", "energy_above_hull_meV_per_atom": 47, "magnetic_order": "none"}, "notes_on_the_results": {"notes": ["By Löwdin's projections, Ga's p orbital along the axis of Vzz holds 0.55 electrons, and the two across it 0.75 each on average. These counts move charge from anions to cations, so they compare only between sites with like neighbours, and to about 0.03 electron. In our tests such counts followed large changes of a gradient, but not always those of about 10%.", "At Y and In, a coarser mesh of k-points may change the gradient by up to a quarter, or by 0.04 × 10²¹ V/m² where it is small."]}, "run_times": {"this_property": ["r²SCAN single point with electric field gradients (4 atoms, 10,816 k-points): 15 s on 16 vCPUs (AMD EPYC).", "r²SCAN single point with electric field gradients (4 atoms, 4,056 k-points): 25 s on 4 vCPUs (AMD EPYC).", "r²SCAN single point (4 atoms, 2,268 k-points): 22 s on 4 vCPUs (AMD EPYC).", "Together these used 7.1 vCPU-minutes."]}}